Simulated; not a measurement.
{"material": "amorphous SiO₂/largely crystalline HfO₂ with an oxide layer of 50% Ba and 50% Te", "family": "dipole layers between amorphous silica and largely crystalline hafnia", "design": {"dopant": "Te", "codopant": "Ba", "share": 50}, "added_cations_1e14_per_cm2": {"Ba": 3.63, "Te": 3.63}, "method": "Learned potentials made this structure. NEP89 quenched the two films, and PET-MAD relaxed them, and then, with every mass set to 25 u, melted the middle of the stack at 5000 K, held it at 3200 K for 4.5 ps, cooled it to 1400 K in 9 ps and then to 100 K, and relaxed it. r²SCAN at 500 eV (PAW, Γ point, dipole correction) then relaxed it for up to 12 steps, towards 0.12 eV/Å. Atoms tagged 0 stayed where the potentials put them, and those tagged 2 moved as one body. The undoped stacks' and crystalline oxides' values were calculated beforehand in the DFT code, with the same PAW files. A threshold shift is the vacuum step of a blank, which is the same stack with a layer of HfO₂, less this stack's.", "check_against_measurements": "This method missed its check: for six elements, differences between mean shifts were 0.32 V off, where 0.25 was allowed and predicting no change gives 0.44. That supports a large change's direction, and not its size. The other quantities are unchecked. No measured shift was compared for Ba. No measured shift was compared for Te.", "limits": "There is no silicon channel, gate metal or fixed charge, and the layer was put at the interface by hand. The potentials have no explicit long-range electrostatics. PET-MAD's energies favour large dipoles more than r²SCAN's do, so it probably exaggerates differences between layers. The slab's free faces can set its gap. The melt's height is fixed by an assumed volume for each oxide, which the added thickness mostly repeats.", "note": "This is one small glass. Its step scatters from glass to glass by 0.6 to 1.2 V, depending on the layer, so only the mean of many is a prediction. A state's shares are as the DFT code divides it among the atoms, and another division would give other shares.", "zero_of_the_shifts": "The blank only adds HfO₂ to HfO₂, which should shift nothing, yet its vacuum step lies 0.26 ± 0.05 V from that of the stack with no layer, for an unknown cause. So the zero of these shifts is unsure by about that much, and those from the blank were mostly more negative than the measured ones.", "threshold_shift_of_all_cells_V": {"mean": -1.042, "standard_error": 0.08, "cells": 127, "mean_from_the_stack_with_no_layer": -0.766}, "r2SCAN": {"vacuum_step_hafnia_less_silica_eV": 0.323, "slab_gap_eV": 3.013, "highest_filled_state_shares": {"Si": 0.0, "O": 0.92, "Hf": 0.04, "Ba": 0.0, "Te": 0.04}, "lowest_empty_state_shares": {"Si": 0.03, "O": 0.44, "Hf": 0.02, "Ba": 0.01, "Te": 0.49}, "threshold_shift_V": -2.236, "largest_force_left_eV_per_angstrom": 0.118, "dopants": {"Ba": {"effective_coordination_number": 5.15, "oxygen_bond_angstrom": 2.67, "share_of_its_oxygens_on_Si": 0.61, "share_of_its_oxygens_on_Hf": 0.28}, "Te": {"effective_coordination_number": 3.38, "oxygen_bond_angstrom": 1.926, "share_of_its_oxygens_on_Si": 0.21, "share_of_its_oxygens_on_Hf": 0.57}}, "Si_O_Si_bridges": 44, "oxygens_on_one_Si": 8, "O_O_bonds": 0}, "structure_from_the_learned_potentials": {"cell_angstrom": [10.5, 10.5, 30.0], "elements": "Si Si O O O O Si Si O Si Si Si O O Si O O O O O Si Si Si O Si Si O O Si Si O Si O O O O O Si Si O O O O O O O O O O O Si O Si O O O Si O O O Si O O O O O O O O Si Si O O O O O O O O Hf Hf O Hf Hf O O Hf O O Hf Hf O O O Hf O O O O O O O Hf O O Hf Hf Hf Hf O O Hf Hf O O O Hf Hf O O O O O O Hf O O Hf Hf O O O O Hf O O Hf O O O Hf O Hf O O O Ba Te Ba Te O Te O Ba O O O O O O O Te O Ba", "tags": "01010001011101111101010101100000111011110001101110110101101000011001101012222211222222211221121212121111111222211221222111212212121221111122111111111111111111111111", "positions_angstrom": [[0.085, 1.847, 6.348], [1.011, 8.056, 9.301], [5.733, 1.923, 9.01], [1.741, 1.74, 10.986], [9.48, 2.924, 5.716], [9.494, 8.159, 6.288], [8.336, 3.964, 6.343], [10.079, 9.432, 11.322], [6.788, 7.422, 6.058], [3.143, 2.456, 11.319], [6.854, 1.606, 10.089], [5.42, 0.262, 12.064], [6.843, 3.628, 5.769], [3.602, 7.045, 12.058], [4.79, 7.845, 11.411], [3.02, 2.802, 15.11], [6.347, 7.533, 11.861], [8.851, 0.906, 14.292], [8.656, 5.58, 6.239], [8.456, 6.337, 13.244], [0.212, 9.227, 6.639], [0.152, 1.946, 11.208], [4.4, 2.756, 8.615], [0.916, 0.97, 14.613], [8.275, 7.118, 6.719], [8.869, 7.226, 9.736], [1.042, 8.87, 10.714], [4.267, 8.167, 5.276], [3.259, 9.254, 6.026], [3.869, 7.798, 8.395], [1.657, 8.867, 5.915], [5.261, 3.991, 6.03], [7.548, 2.995, 13.719], [8.211, 6.088, 10.661], [3.548, 5.227, 14.456], [4.216, 2.88, 5.405], [4.229, 1.361, 11.808], [7.32, 1.473, 14.327], [7.387, 6.306, 12.069], [3.667, 3.219, 9.988], [1.594, 2.156, 5.798], [10.28, 0.24, 6.152], [2.362, 7.375, 8.823], [4.737, 7.97, 9.764], [9.966, 0.52, 11.002], [8.092, 7.309, 8.34], [8.262, 1.594, 9.339], [5.128, 3.217, 13.533], [6.737, 2.716, 11.276], [3.715, 9.208, 7.597], [6.448, 3.518, 12.638], [8.9, 8.669, 10.49], [5.203, 6.975, 5.955], [6.394, 5.043, 12.259], [8.313, 3.641, 7.924], [10.153, 9.123, 12.857], [10.132, 1.956, 14.274], [0.012, 2.103, 7.949], [10.434, 6.84, 9.457], [4.516, 6.73, 7.395], [3.172, 1.799, 6.076], [5.078, 5.465, 5.33], [3.427, 1.845, 7.686], [2.804, 3.524, 12.53], [10.063, 3.138, 10.231], [3.462, 0.288, 5.519], [4.916, 3.97, 7.642], [4.634, 9.37, 12.1], [6.479, 0.218, 10.832], [9.313, 2.744, 8.817], [3.657, 3.713, 13.924], [0.502, 9.185, 8.257], [8.184, 9.536, 17.004], [4.295, 4.269, 22.911], [1.818, 2.514, 24.669], [4.627, 6.019, 24.723], [9.877, 2.512, 24.723], [1.818, 6.016, 24.669], [2.92, 7.748, 19.035], [9.412, 6.027, 19.388], [3.184, 9.516, 23.196], [7.067, 9.517, 24.667], [5.772, 7.765, 24.297], [0.521, 4.261, 24.298], [4.295, 0.767, 22.912], [1.767, 7.766, 22.71], [0.52, 7.762, 24.297], [6.23, 6.22, 15.312], [6.31, 0.578, 13.409], [0.523, 0.762, 24.299], [8.435, 9.515, 23.196], [6.819, 1.582, 15.847], [5.677, 5.998, 20.849], [9.547, 0.763, 22.911], [4.262, 2.572, 19.572], [7.017, 7.762, 22.71], [8.314, 7.822, 19.176], [1.818, 9.514, 24.669], [0.39, 9.481, 20.412], [7.069, 6.018, 24.67], [5.402, 4.218, 19.044], [2.891, 9.471, 21.029], [6.799, 4.325, 20.559], [2.924, 4.177, 19.141], [5.657, 2.548, 21.024], [1.548, 7.766, 20.561], [1.572, 4.289, 20.601], [3.184, 6.018, 23.196], [5.77, 0.765, 24.298], [4.626, 9.515, 24.722], [7.065, 2.514, 24.668], [4.199, 9.341, 19.15], [9.583, 9.398, 18.578], [9.878, 6.013, 24.721], [1.767, 4.265, 22.713], [2.945, 6.006, 21.004], [8.434, 2.512, 23.197], [8.434, 6.013, 23.195], [4.624, 2.518, 24.724], [8.04, 9.543, 21.164], [2.879, 2.489, 21.095], [0.409, 6.015, 20.828], [9.545, 4.261, 22.912], [8.25, 2.526, 20.893], [3.184, 2.517, 23.196], [7.017, 0.764, 22.711], [0.406, 2.409, 20.719], [5.769, 4.266, 24.299], [6.691, 0.26, 17.387], [7.014, 4.267, 22.713], [8.189, 6.019, 21.064], [1.767, 0.767, 22.711], [9.545, 7.764, 22.908], [6.851, 7.841, 20.582], [5.783, 1.357, 18.832], [8.024, 4.58, 18.929], [6.887, 0.77, 20.621], [0.297, 7.545, 18.867], [4.296, 7.767, 22.909], [9.877, 9.513, 24.722], [1.614, 0.63, 20.503], [0.244, 0.843, 18.754], [4.258, 5.972, 19.333], [5.616, 9.659, 20.536], [4.13, 5.834, 17.18], [5.453, 7.647, 19.058], [8.728, 8.399, 14.808], [0.824, 7.094, 16.82], [0.236, 5.182, 13.214], [9.625, 2.47, 19.265], [10.381, 2.479, 12.718], [4.457, 6.617, 15.55], [3.41, 10.468, 14.916], [2.187, 8.774, 13.321], [10.016, 3.267, 15.147], [5.038, 9.719, 17.358], [0.708, 7.05, 14.874], [8.116, 0.45, 19.001], [0.116, 4.231, 19.07], [0.241, 8.936, 16.798], [9.624, 6.223, 17.036], [2.396, 1.135, 15.845], [3.131, 0.754, 19.113], [7.831, 4.417, 16.346]]}, "structure_after_r2SCAN": {"cell_angstrom": [10.5, 10.5, 30.0], "elements": "Si Si O O O O Si Si O Si Si Si O O Si O O O O O Si Si Si O Si Si O O Si Si O Si O O O O O Si Si O O O O O O O O O O O Si O Si O O O Si O O O Si O O O O O O O O Si Si O O O O O O O O Hf Hf O Hf Hf O O Hf O O Hf Hf O O O Hf O O O O O O O Hf O O Hf Hf Hf Hf O O Hf Hf O O O Hf Hf O O O O O O Hf O O Hf Hf O O O O Hf O O Hf O O O Hf O Hf O O O Ba Te Ba Te O Te O Ba O O O O O O O Te O Ba", "tags": "01010001011101111101010101100000111011110001101110110101101000011001101012222211222222211221121212121111111222211221222111212212121221111122111111111111111111111111", "positions_angstrom": [[0.085, 1.847, 6.348], [1.004, 8.042, 9.292], [5.733, 1.923, 9.01], [1.749, 1.762, 10.946], [9.48, 2.924, 5.716], [9.494, 8.159, 6.288], [8.336, 3.964, 6.343], [10.107, 9.438, 11.305], [6.788, 7.422, 6.058], [3.138, 2.484, 11.306], [6.851, 1.642, 10.105], [5.402, 0.288, 12.069], [6.843, 3.628, 5.769], [3.678, 7.03, 12.073], [4.829, 7.862, 11.406], [3.003, 2.719, 15.048], [6.396, 7.577, 11.827], [8.8, 0.886, 14.247], [8.656, 5.58, 6.239], [8.522, 6.385, 13.191], [0.212, 9.227, 6.639], [0.16, 1.932, 11.181], [4.4, 2.756, 8.615], [0.869, 0.922, 14.652], [8.275, 7.118, 6.719], [8.875, 7.21, 9.733], [1.054, 8.826, 10.714], [4.267, 8.167, 5.276], [3.259, 9.254, 6.026], [3.869, 7.798, 8.395], [1.657, 8.867, 5.915], [5.261, 3.991, 6.03], [7.527, 3.014, 13.706], [8.196, 6.07, 10.63], [3.487, 5.202, 14.498], [4.216, 2.88, 5.405], [4.218, 1.386, 11.797], [7.29, 1.501, 14.321], [7.414, 6.335, 12.056], [3.672, 3.249, 9.976], [1.594, 2.156, 5.798], [10.28, 0.24, 6.152], [2.362, 7.375, 8.823], [4.741, 7.982, 9.754], [10.007, 0.504, 10.895], [8.092, 7.309, 8.34], [8.252, 1.61, 9.342], [5.106, 3.264, 13.512], [6.725, 2.787, 11.256], [3.715, 9.208, 7.597], [6.432, 3.563, 12.636], [8.927, 8.641, 10.503], [5.203, 6.975, 5.955], [6.412, 5.093, 12.288], [8.313, 3.641, 7.924], [10.194, 9.214, 12.851], [10.104, 1.902, 14.262], [0.012, 2.103, 7.949], [10.43, 6.824, 9.412], [4.516, 6.73, 7.395], [3.172, 1.799, 6.076], [5.078, 5.465, 5.33], [3.427, 1.845, 7.686], [2.784, 3.546, 12.512], [10.062, 3.141, 10.226], [3.462, 0.288, 5.519], [4.916, 3.97, 7.642], [4.638, 9.388, 12.084], [6.492, 0.264, 10.865], [9.313, 2.744, 8.817], [3.625, 3.706, 13.921], [0.502, 9.185, 8.257], [8.276, 9.541, 16.96], [4.391, 4.243, 22.881], [1.915, 2.488, 24.638], [4.724, 5.993, 24.692], [9.973, 2.486, 24.693], [1.915, 5.99, 24.639], [3.009, 7.715, 18.989], [9.509, 6.009, 19.368], [3.281, 9.49, 23.165], [7.164, 9.491, 24.637], [5.869, 7.739, 24.267], [0.617, 4.235, 24.268], [4.391, 0.741, 22.882], [1.863, 7.74, 22.68], [0.616, 7.736, 24.267], [6.228, 6.214, 15.178], [6.247, 0.617, 13.433], [0.619, 0.736, 24.268], [8.532, 9.489, 23.165], [6.832, 1.611, 15.851], [5.761, 5.963, 20.825], [9.643, 0.737, 22.88], [4.362, 2.548, 19.55], [7.114, 7.736, 22.68], [8.408, 7.805, 19.142], [1.915, 9.488, 24.638], [0.492, 9.46, 20.37], [7.165, 5.992, 24.64], [5.503, 4.187, 19.006], [2.987, 9.446, 20.985], [6.886, 4.303, 20.538], [3.015, 4.159, 19.115], [5.747, 2.524, 21.004], [1.65, 7.74, 20.534], [1.665, 4.266, 20.576], [3.28, 5.992, 23.166], [5.866, 0.739, 24.268], [4.723, 9.489, 24.692], [7.161, 2.488, 24.637], [4.292, 9.302, 19.125], [9.664, 9.385, 18.571], [9.974, 5.987, 24.69], [1.864, 4.239, 22.682], [3.034, 5.984, 20.97], [8.53, 2.486, 23.166], [8.531, 5.987, 23.165], [4.721, 2.492, 24.694], [8.142, 9.519, 21.121], [2.967, 2.462, 21.055], [0.501, 5.997, 20.807], [9.641, 4.235, 22.882], [8.357, 2.503, 20.831], [3.281, 2.491, 23.165], [7.113, 0.738, 22.681], [0.488, 2.38, 20.693], [5.866, 4.24, 24.269], [6.776, 0.248, 17.372], [7.111, 4.241, 22.682], [8.283, 6.004, 21.033], [1.864, 0.741, 22.68], [9.642, 7.738, 22.878], [6.949, 7.821, 20.558], [5.886, 1.353, 18.805], [8.101, 4.592, 18.905], [6.977, 0.74, 20.6], [0.392, 7.514, 18.826], [4.392, 7.741, 22.879], [9.973, 9.487, 24.692], [1.715, 0.613, 20.473], [0.333, 0.836, 18.722], [4.358, 5.941, 19.316], [5.712, 9.641, 20.5], [4.296, 5.794, 17.139], [5.55, 7.62, 19.04], [8.798, 8.405, 14.804], [0.896, 7.096, 16.801], [0.229, 5.109, 13.355], [9.721, 2.452, 19.23], [10.381, 2.403, 12.704], [4.478, 6.601, 15.513], [3.34, 10.407, 14.994], [2.206, 8.723, 13.345], [9.975, 3.221, 15.124], [5.145, 9.691, 17.332], [0.733, 7.079, 14.853], [8.204, 0.412, 18.977], [0.199, 4.204, 19.054], [0.343, 8.937, 16.795], [9.714, 6.203, 16.991], [2.34, 1.11, 15.875], [3.225, 0.731, 19.069], [7.767, 4.432, 16.408]]}, "run_times": ["melt and quench of 2 cells with the learned potential PET-MAD, 64 runs (164 atoms): 2,436 to 5,922 s each on 4 vCPUs (AMD EPYC, Intel Xeon).", "r²SCAN relaxation, 127 runs (164 atoms): 134 to 1,048 s each on 16 vCPUs (AMD EPYC, Intel Xeon).", "HSE06 single point, 4 runs (164 atoms): 400 to 877 s each on 16 vCPUs (AMD EPYC, Intel Xeon)."]}